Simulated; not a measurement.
{"formula": "ErAgP2Se6", "space_group": "P-31c", "property": "dielectric response", "method": {"name": "r²SCAN perturbation theory for the field, and r²SCAN+rVV10 finite displacements for the vibrations, at 0 K", "program": "our DFT code", "known_error": "In our tests against measurements, in r²SCAN, electronic permittivities over 5, in transition metals' compounds, were typically 16% too high (12 crystals), and static ones under 20 in those compounds were 13% off (10, mostly measured at room temperature), but no tested crystal had 4f in the core without being an oxide."}, "notes": ["The indices and the reflectance, at normal incidence, hold well below the gap and above the vibrations, and the polarisability is by Clausius and Mossotti's relation. A single permittivity is a mean over directions, and the single index and the reflectance follow from the mean electronic permittivity. The principal indices are listed lowest first, and the birefringence is their spread.", "Tensors have x along a and y in the plane of a and b, and a Born tensor is that of the atom at its site's listed position, with a row for each direction of the field.", "The listed frequencies are harmonic, at Γ and transverse, with each degenerate set given once. Stability away from Γ wasn't calculated.", "The remaining notes are on the crystal's structure and ground state.", "Er is calculated as trivalent, with its 4f electrons held in the core, so their moment and levels are left out. Its PAW file is pslibrary's, regenerated with an added f projector that was set by agreement with VASP.", "r²SCAN+rVV10 puts Cu's and Ag's filled d levels too high, so such a compound's gap is typically 0.6 to 1.1 eV too narrow, and can close."], "values": {"static_permittivity": 11.3, "electronic_permittivity": 6.92, "ionic_permittivity": 4.39, "refractive_index": 2.63, "principal_refractive_indices": [2.313, 2.777, 2.777], "birefringence": 0.464, "reflectance_below_the_gap": 0.202, "electronic_polarisability_Å3_per_formula_unit": 39.9, "static_permittivity_tensor": [[13.9, 0, 0], [0, 13.9, 0], [0, 0, 6.1]], "electronic_permittivity_tensor": [[7.71, 0, 0], [0, 7.71, 0], [0, 0, 5.35]], "born_charges_e": [{"site": "Ag", "mean": 1.34, "tensor": [[1.56, 0, 0], [0, 1.56, 0], [0, 0, 0.91]]}, {"site": "Er", "mean": 3.21, "tensor": [[3.87, 0, 0], [0, 3.87, 0], [0, 0, 1.9]]}, {"site": "P", "mean": 1.98, "tensor": [[2.75, -0.34, 0], [0.34, 2.75, 0], [0, 0, 0.46]]}, {"site": "Se", "mean": -1.42, "tensor": [[-1.29, -0.15, -0.05], [-0.11, -2.35, 0.25], [-0.06, 0.01, -0.62]]}], "infrared_active_frequencies_cm-1": [20, 31, 68, 75, 94, 117, 126, 136, 157, 169, 203, 308, 435, 445], "permittivity_that_each_adds": [0.05, 1.72, 0.29, 0.13, 0.52, 0.36, 0.01, 0.2, 0.11, 0.5, 0.04, 0.02, 0.43, 0.0], "other_optical_frequencies_cm-1": [22, 22, 33, 40, 71, 81, 96, 100, 100, 117, 125, 137, 148, 154, 161, 171, 205, 219, 221, 309, 436, 445, 470, 473], "highest_polar_longitudinal_frequency_cm-1": 454}, "structure": {"cell": {"a": 6.567, "c": 13.478}, "sites": [["Ag", "2c", "1/3", "2/3", 0.25], ["Er", "2a", 0, 0, 0.25], ["P", "4f", "1/3", "2/3", 0.6663], ["Se", "12i", 0.0199, 0.3438, 0.6175]], "relaxed_in": "r²SCAN+rVV10", "starting_structure": "a calculated one from the Materials Project"}, "ground_state": {"method": "r²SCAN+rVV10", "program": "our DFT code", "energy_above_hull_meV_per_atom": 0, "magnetic_order_without_4f_moments": "none"}, "notes_on_the_results": {"notes": ["Of the 4.39 that the ions add to the mean permittivity, 1.72 comes from the vibration at 31 cm⁻¹ (kinetic energy 80% Ag and 10% Se), 0.52 from that at 94 cm⁻¹ (68% Se and 26% Er) and 0.50 from that at 169 cm⁻¹ (78% Se and 19% Er). The polar vibrations' mean frequency, weighted by what each adds and taken over inverse squares, is 46 cm⁻¹. That leaves out those under 31 cm⁻¹, which together add only 0.05.", "The lowest optical vibration's kinetic energy is 51% Ag, 32% Se and 16% Er, and the highest one's 95% P.", "The structure's symmetry forbids piezoelectricity."]}, "run_times": {"this_property": ["Our DFT code, r²SCAN+rVV10 finite-difference Γ-point phonons with their ground state (20 atoms, 32 k-points): 10 min on 16 vCPUs (Intel Xeon).", "Our DFT code, r²SCAN DFPT permittivity and Born charges with their ground state (20 atoms, 32 k-points, 256-point k-mesh for the field's response in a reduced basis): 11 min on 16 vCPUs (Intel Xeon).", "Together these used 5.6 vCPU-hours."]}}